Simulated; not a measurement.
{"formula": "Ag2PbGaF8", "space_group": "P2/m", "property": "electric field gradients and quadrupole couplings", "method": {"name": "r²SCAN", "program": "dft", "known_error": "In our tests on 74 crystals, none a known magnet or with a U, 83 quadrupole couplings lay typically 10% from the measured ones, but small ones can be far off, and in four salts with nearly degenerate d orbitals Fe's Mössbauer splittings were mostly 1.6 to 3 times too large."}, "notes": ["The gradients are for atoms at rest. Vzz is the tensor's principal value of largest size. A coupling is the size of eQVzz/h, for the isotope's tabulated quadrupole moment Q (Stone, IAEA, INDC(NDS)-0833, 2021). A site's number counts its element's sites in the structure's order.", "Spin–orbit coupling is left out, which can move the gradients at and beside Pb. In our tests it moved some heavy elements' by next to nothing, and Bi's in Bi₂Se₃ by over half.", "We haven't compared a gradient at Pb with measurement, so the known error doesn't cover it.", "The gradients are those of the magnetic state, whose order, uneven filling of the orbitals or slight distortion can give a site a gradient or an asymmetry that the structure's symmetry forbids. Where it makes a site's atoms differ, the largest is given. An NQR line leaves out the hyperfine field of that order, which would split it.", "The remaining notes are on the crystal's structure and ground state.", "r²SCAN can choose the wrong magnetic order, or give one to a crystal that really has none."], "caution": "Some of these results are doubtful; see the notes after them.", "values": {"sites": {"Ag": {"Vzz_1e21_V_per_m2": -9.48, "asymmetry": 0.65}, "Pb": {"Vzz_1e21_V_per_m2": 18.1, "asymmetry": 0.37}, "Ga": {"Vzz_1e21_V_per_m2": 3.04, "asymmetry": 0.5, "Vzz_axis": "along a", "isotope": "69Ga", "quadrupole_coupling_size_MHz": 12.6, "highest_NQR_line_MHz": 6.53}, "F1": {"Vzz_1e21_V_per_m2": 9.12, "asymmetry": 0.37}, "F2": {"Vzz_1e21_V_per_m2": -8.98, "asymmetry": 0.94}, "F3": {"Vzz_1e21_V_per_m2": 8.55, "asymmetry": 0.47}}}, "structure": {"cell": {"a": 4.644, "b": 7.071, "c": 5.306, "beta": 96.22}, "sites": [["Ag", "2i", 0, 0.2612, 0], ["Pb", "1g", 0.5, 0, 0.5], ["Ga", "1h", 0.5, 0.5, 0.5], ["F", "2m", 0.031, 0, 0.2396], ["F", "2n", 0.1447, 0.5, 0.2766], ["F", "4o", 0.3807, 0.3028, 0.7077]], "relaxed_in": "r²SCAN", "starting_structure": "a calculated one from the Alexandria database"}, "ground_state": {"method": "r²SCAN", "program": "dft", "energy_above_hull_meV_per_atom": 55, "magnetic_order": "antiferromagnetic", "kind_of_order_is_decided_in_this_method": false}, "notes_on_the_results": {"notes": ["By Löwdin's projections, Ga's p orbital along the axis of Vzz holds 0.36 electrons, and the two across it 0.38 each on average. These counts move charge from anions to cations, so they compare only between sites with like neighbours, and to about 0.03 electron. In our tests an imbalance of under 0.2 electron followed the gradient poorly.", "Where the asymmetry is near 1, Vzz's sign and axis say little.", "The remaining notes are on the crystal's structure and ground state.", "The magnetic order is undecided, since the lowest states are too close to rank with confidence.", "The gap depends on the order: in r²SCAN and on the same k-points, another state, with a net moment of 1.0 μB per formula unit, has a gap that is 0.25 eV narrower.", "Without a U, the gap in r²SCAN of a compound with moments on an open d shell can be several times too narrow."]}, "run_times": {"this_property": ["r²SCAN single point with electric field gradients (24 atoms, 128 k-points, spin-polarised): 39 s on 16 vCPUs (Intel Xeon).", "r²SCAN single point (24 atoms, 128 k-points, spin-polarised): 50 s on 16 vCPUs (Intel Xeon).", "Together these used 24 vCPU-minutes."]}}